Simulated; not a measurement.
{"formula": "Rb4ZnSi2O7", "space_group": "P-1", "property": "band gap", "method": {"name": "HSE06, without phonons or spin–orbit coupling, but for the values that name the coupling", "program": "dft", "known_error": "In our tests on crystals other than halides to which it gave 4 to 6 eV, HSE06 missed 14 measured band gaps by 0.4 eV on average, nearly always too narrow, and 28 edges of absorption by as much, either way."}, "notes": ["Coordinates of k are in the reciprocal axes of the conventional cell."], "structure": {"cell": {"a": 6.365, "b": 6.985, "c": 7.131, "alpha": 113.31, "beta": 101.37, "gamma": 106.73}, "sites": [["Rb", "2i", 0.1847, 0.4295, 0.7804], ["Rb", "2i", 0.4191, 0.9533, 0.7154], ["Zn", "1a", 0, 0, 0], ["Si", "2i", 0.2841, 0.4217, 0.2761], ["O", "1h", 0.5, 0.5, 0.5], ["O", "2i", 0.0345, 0.2641, 0.2753], ["O", "2i", 0.2891, 0.6444, 0.2596], ["O", "2i", 0.3177, 0.2325, 0.0676]], "relaxed_in": "r²SCAN", "starting_structure": "a calculated one from the Open Quantum Materials Database"}, "values": {"band_gap_eV": 4.25, "gap_type": "indirect", "valence_top_at": "zone-boundary point k = (0, 0, 0.5)", "conduction_bottom_at": "Γ", "least_direct_gap_eV": 4.39, "least_direct_gap_at": "Γ", "band_gap_with_spin_orbit_eV": 4.25}, "ground_state": {"method": "r²SCAN", "program": "dft", "energy_above_hull_meV_per_atom": 63, "band_gap_eV": 3.14, "magnetic_order": "none"}, "notes_on_the_results": {"notes": ["Spin–orbit coupling doesn't change the gap in r²SCAN on this structure, and so is taken not to change HSE06's."]}, "run_times": {"this_property": ["HSE06 single point with band energies (14 atoms, 3×3×3 k-mesh, bands at 7 k-points): 14 s on 16 vCPUs (Intel Xeon).", "r²SCAN+SOC single point with band energies (14 atoms, 48 k-points, with a search for the band edges over many further k-points): 13 s on 16 vCPUs (Intel Xeon).", "Together these used 7.2 vCPU-minutes.", "Of these, the runs added for a study of the band edges with spin–orbit coupling (methods run: r²SCAN+SOC) used 3.5 vCPU-minutes.", "A calculation may also rest on runs that weren't added for it."]}}